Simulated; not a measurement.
{"formula": "Ta2CSe2", "space_group": "R-3m", "property": "optical response and colour of a metal", "method": {"name": "r²SCAN+rVV10", "program": "our DFT code", "known_error": "In our tests on 21 metals, its reflectance near 633 nm missed the measured one by 4 percentage points in the median, but by 19 to 28 in copper, TiN and AuAl₂, and in an earlier test by 38 in VN."}, "notes": ["The spectrum is that of independent particles, without local fields or spin–orbit coupling. The free electrons' damping isn't calculated, but taken as 0.1 eV. The transitions between bands are smeared by 0.1 eV, and their lifetimes, which would smooth peaks and dips, are left out.", "A reflectance is a flat surface's at normal incidence, and the colour is that of its mirror reflection in daylight. They and ε are means over polarisations. The film is free-standing and has that mean ε, and the sunlight is AM1.5G. The sphere is far smaller than the wavelength, and a value for a range is a mean over photon energy. The dip is the lowest clear local minimum from 390 to 750 nm, and its place is only rough.", "Local fields would change ε most for light polarised perpendicular to its layers.", "The lowest plasmon is taken as the first energy at which ε₁ rises through zero with an ε₂ under 2, or under 5 if that zero is sharp. The strongest peak of energy loss can lie far higher. Over 8 eV ε₁ often grazes zero, so the plasmon can be many eV wide, and another zero could have counted. Its energy hasn't been tested against measurement."], "structure": {"cell": {"a": 3.322, "c": 27.351}, "sites": [["Ta", "6c", 0, 0, 0.3753], ["C", "3a", 0, 0, 0], ["Se", "6c", 0, 0, 0.2266]], "relaxed_in": "r²SCAN+rVV10", "starting_structure": "a calculated one from the Alexandria database"}, "values": {"unscreened_plasma_energy_of_free_electrons_eV": 3.29, "least_unscreened_plasma_energy_over_polarisations_eV": 1.11, "polarisation_of_plasmon_and_onset": "across c", "lowest_plasmon_eV": 21.93, "interband_onset_eV": null, "reflectance_percent": {"450 nm": 31, "550 nm": 31, "633 nm": 43, "650 nm": 43}, "permittivity_at_633_nm": {"ε1": 6.6, "ε2": 7.2}, "dip_in_reflectance": {"wavelength_nm": 470, "reflectance_percent": 31}, "interband_ε2": {"0.5 eV": 43, "0.75 eV": 41, "1 eV": 26, "1.25 eV": 12, "1.5 eV": 7.3, "2 eV": 7.5, "3 eV": 10, "5 eV": 9.6}, "colour_CIELAB": {"L*": 64, "a*": 9, "b*": 2, "C*": 9}, "sunlight_absorbed_by_an_opaque_piece_percent": 52, "daylight_through_a_10_nm_film_percent": 48, "width_of_hyperbolic_range_eV": 0.23, "absorption_of_a_small_sphere_in_water_um2_per_um3": {"400 to 700 nm": 15, "700 to 1350 nm": 6.3}, "mean_interband_ε2_from_800_to_2500_nm": 26}, "ground_state": {"method": "r²SCAN+rVV10", "program": "our DFT code", "energy_above_hull_meV_per_atom": 0, "magnetic_order": "none"}, "notes_on_the_results": {"notes": ["The free electrons' plasma energy is 3.29 eV (3.9 across c and 1.1 along c). The plasmon is given for light polarised across c, where the crystal conducts best. That polarisation's ε₁ first rises through zero at 2.10 eV, but with an ε₂ of 5.6 that is too damped to count as a plasmon. The lowest zero that is sharp, or has little loss, is the plasmon at 21.93 eV.", "Up to 8 eV, the mean ε₂ of the transitions between bands has local peaks of 43 at 0.6 eV and 17 at 4.4 eV. For light polarised across c, the ε₂ of the transitions between bands is already over 1 at 0.3 eV, the lowest energy that is looked at, so no onset is given. A clear window, in which it stays under 1 just above the plasmon, is looked for only where the plasmon lies under 5 eV.", "At 633 nm, by axis, ε is −1.6 + 6.9i across c and 23 + 7.8i along c. Depending on the polarisation, it reflects 42% across c and 44% along c, a contrast of 3 points by the unrounded values.", "Between 0.5 and 5 eV, a small sphere of it in water absorbs with its most prominent peak at 2.04 eV, where its cross-section for each volume is 21 μm² per μm³ and ε is −0.79 + 6.0i for the polarisation that absorbs most. By 5 eV that cross-section has risen further, to 45. The sphere's plasmon needs ε₁ near −3.5 and a small ε₂.", "From 1.26 eV to 1.49 eV the crystal is hyperbolic: ε₁ is negative for one polarisation and positive for another, and in both larger in size than ε₂. The loss matters least at 1.40 eV, where ε is −13 + 13i across c and 16 + 2.1i along c. Its lower end is set by the negative ε₁, and just beyond it ε is −18 + 18i across c. Its upper end is set by the negative ε₁, and just beyond it ε is −10 + 10i across c.", "The remaining notes are on the crystal's structure and ground state.", "An estimate puts this formula's other structure higher. It rests on a stored DFT result in VASP's r²SCAN+rVV10, shifted by a fit to the scale of our DFT code's r²SCAN+rVV10. Only the shift depends on a structure that a learned potential relaxed."]}, "run_times": {"this_property": ["Our DFT code, r²SCAN+rVV10 single point with independent-particle optics (5 atoms, 784 k-points, 69 bands, k·p interpolation between the k-points): 32 s on 4 vCPUs (AMD EPYC)."]}}